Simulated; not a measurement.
{"formula": "Cu6FeTiSe8", "space_group": "P-42m", "property": "Bader charges", "method": {"name": "r²SCAN, with Bader's analysis of the density", "program": "our DFT code", "known_error": "In our tests on over 100 crystals, our DFT code's and VASP's mean charges of an element differed by 0.01 e in the median, and by about 0.3 e at most, in perchlorates, where our DFT code's match a calculation with all the electrons."}, "notes": ["Sites are numbered by element in the order of the structure's list, and are given only where an element's atoms differ by 0.05 e or more.", "A Bader charge is not an oxidation state: in a salt it's usually smaller, and in an alloy it also counts how the atoms share the space.", "Our own script averages the atoms' charges, and gives any maximum of the density on a bond between two like atoms of a non-metal or metalloid to those atoms.", "Electrons between the atoms, as in an electride, count as an atom's unless the density has a maximum there.", "The remaining notes are on the crystal's structure and ground state.", "Without a U, r²SCAN can turn an insulating sulfide or selenide with moments into a metal, as r²SCAN did GaV₄S₈ in our tests, though most such metals had no gap in HSE06 either.", "r²SCAN can give a metal moments that are too large, or that the real one lacks, and can choose the wrong order."], "values": {"mean_charges_e": {"Cu": 0.42, "Fe": 0.87, "Ti": 1.58, "Se": -0.62}, "charges_of_unlike_sites_e": {"Cu1": 0.46, "Cu2": 0.37, "Cu3": 0.41, "Se1": -0.53, "Se2": -0.7}, "mean_basin_volumes_Å3": {"Cu": 14.5, "Fe": 11.3, "Ti": 9.9, "Se": 30.0}}, "structure": {"cell": {"a": 5.602, "c": 11.108}, "sites": [["Cu", "2e", 0.5, 0, 0], ["Cu", "2f", 0.5, 0, 0.5], ["Cu", "2g", 0, 0, 0.2467], ["Fe", "1a", 0, 0, 0], ["Ti", "1c", 0, 0, 0.5], ["Se", "4n", 0.2451, 0.2451, 0.1207], ["Se", "4n", 0.2487, 0.2487, 0.626]], "relaxed_in": "r²SCAN", "starting_structure": "a calculated one, made by putting other elements into a structure from the Materials Project or the Crystallography Open Database and relaxing it with the learned potential PET-OMat"}, "ground_state": {"method": "r²SCAN", "program": "our DFT code", "energy_above_hull_meV_per_atom": 0, "magnetic_order": "ferromagnetic"}, "run_times": {"this_property": ["Our DFT code, r²SCAN single point with Bader charges (16 atoms, 576 k-points, spin-polarised): 4.4 min on 16 vCPUs (AMD EPYC)."]}}